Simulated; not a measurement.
{"formula": "SrCaS2", "space_group": "R-3m", "property": "large polarons", "method": {"name": "r²SCAN+rVV10, by Fröhlich's model and Feynman's solution of it, from the band masses, the Born charges and the vibrations at Γ, with the response to a field in r²SCAN", "program": "dft", "known_error": "In our tests on six simple semiconductors and halides, the electrons' coupling lay within 20% of the value that follows from measurements in five (listed by Devreese, arXiv:cond-mat/0004497) and was half of it in CuCl (whose measured phonon we took from memory), and holes, edges of d or f bands and compounds of Pb, Bi or Po weren't tested."}, "notes": ["Masses are in electron masses, at the polar phonons' energy from each band edge, and α is the Fröhlich coupling. The model leaves out short-range forces, which can trap a carrier whatever its α.", "Here k is in the reciprocal vectors of the cell that is given.", "The remaining notes are on the crystal's structure and ground state.", "The gap in r²SCAN+rVV10 is typically 20 to 30% too narrow, by our tests."], "structure": {"cell": {"a": 4.133, "c": 20.271}, "sites": [["Sr", "3a", 0, 0, 0], ["Ca", "3b", 0, 0, 0.5], ["S", "6c", 0, 0, 0.2455]], "relaxed_in": "r²SCAN+rVV10", "starting_structure": "a calculated one from the Alexandria database"}, "values": {"electron_frohlich_coupling": 1.6, "electron_polaron_binding_meV": 65, "electron_polaron_mass_m_e": 0.58, "hole_frohlich_coupling": 2.1, "hole_polaron_binding_meV": 86, "hole_polaron_mass_m_e": 1.4, "mean_longitudinal_polar_phonon_meV": 40}, "ground_state": {"method": "r²SCAN+rVV10", "program": "dft", "energy_above_hull_meV_per_atom": 13, "magnetic_order": "none"}, "notes_on_the_results": {"notes": ["ε∞ is 4.46 and ε₀ is 10.4, and 1/ε∞ − 1/ε₀, as a mean over directions, is 0.128. The longitudinal polar modes that screen most lie at about 40 meV.", "Electrons, at the zone-boundary point k = (0, 0.5, 1): the conductivity mass is 0.42, and α uses ⟨√m⟩² = 0.46. Summed over the polar modes, α is 1.60, and with a mean phonon of 40 meV the length √(ħ/2mω) is 14.5 Å. The polaron is bound by 65.3 meV, and its mass is 0.58. With the band's anisotropy, the coupling adds to the polaron's mass, to first order, as α = 1.80 would in a round band. By direction and band, the masses run from about 0.31 to 1.3 or more, so one mass stands for them only roughly.", "Holes, at Γ: the conductivity mass is 0.90, and α uses ⟨√m⟩² = 0.79, over 3 bands. Summed over the polar modes, α is 2.10, and with a mean phonon of 40 meV the length √(ħ/2mω) is 11.0 Å. The polaron is bound by 86.2 meV, and its mass is 1.4. The bands' mixing, which is left out, would make the polaron heavier. By direction and band, the masses run from about 0.26 to 1.6 or more, so one mass stands for them only roughly. The band is no ellipsoid, and by a rough estimate its warping could change the polaron's mass by a tenth to a fifth.", "Each band within 0.12 eV of an edge is calculated out to 0.4 Å⁻¹ from it, and interpolated smoothly between the calculated directions. The conductivity mass is from the carriers' mean squared speed in those bands, by Boltzmann's weights. Their kT is set to two fifths of the phonons' energy, so that a parabolic band's current would be carried at that energy.", "For the coupling and the range of masses, a band is taken as a parabola in each direction, which understates α and the polaron's mass where it flattens further out. Where it doesn't reach the phonons' energy, the parabola is fitted where it comes nearest to that, and is rough. In the coupling, a split-off band counts by its Boltzmann factor at 300 K, or is left out if it's over 0.04 eV away and flat in some direction. A polaron's mass is the conductivity mass times the factor that Feynman's whole solution gives for the ellipsoid that best fits its band."]}, "run_times": {"this_property": ["r²SCAN+rVV10 finite-difference Γ-point phonons with their ground state (4 atoms, 108 k-points): 17 s on 4 vCPUs (AMD EPYC).", "r²SCAN DFPT permittivity and Born charges with their ground state (4 atoms, 108 k-points, further k-points of its own for the field's response): 12 s on 4 vCPUs (AMD EPYC).", "r²SCAN+rVV10 single point with band energies, 2 runs (4 atoms, 108 k-points): 6 s (bands at 98 k-points) and 6 s (bands at 56 k-points) on 4 vCPUs (AMD EPYC).", "Together these used 2.7 vCPU-minutes."]}}